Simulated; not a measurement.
{"formula": "CaIrGe2Si", "space_group": "I4mm", "property": "Mössbauer parameters", "of": {"nucleus": "193Ir"}, "method": {"name": "r²SCAN", "program": "dft", "known_error": "These runs use's own PAW data, which differ from the ground state's."}, "notes": ["Spin–orbit coupling is left out, which can move the gradients at and beside Ir. In our tests it moved some heavy elements' by next to nothing, and Bi's in Bi₂Se₃ by over half."], "values": {"sites": {"Ir": {"isomer_shift_mm_per_s": 0.52, "quadrupole_splitting_mm_per_s": -0.52, "Vzz_1e21_V_per_m2": -3.35, "asymmetry": 0, "Vzz_axis": "along c (towards a neighbouring Si)"}}}, "structure": {"cell": {"a": 4.37, "c": 9.812}, "sites": [["Ca", "2a", 0, 0, 0], ["Ir", "2a", 0, 0, 0.3592], ["Ge", "4b", 0, 0.5, 0.2444], ["Si", "2a", 0, 0, 0.5915]], "relaxed_in": "r²SCAN", "starting_structure": "a calculated one from the Open Quantum Materials Database"}, "ground_state": {"method": "r²SCAN", "program": "dft", "energy_above_hull_meV_per_atom": 121, "magnetic_order": "none"}, "notes_on_the_results": {"notes": ["The parameters are for atoms at rest. Velocities are for the γ ray of 73 keV. The splitting has the sign of eQVzz, for the ground level's tabulated quadrupole moment Q of +751 mb (Stone, IAEA, INDC(NDS)-0833, 2021).", "At Ir, a coarser mesh of k-points changes the quadrupole splitting by 0.03 mm/s.", "By Löwdin's projections in the DFT code, Ir's d orbitals hold 8.14 electrons, and dxy + dx²−y² − (dxz + dyz)/2 − dz² is −0.03, with z along the axis of Vzz. These counts move charge from anions to cations, so they compare only between sites with like neighbours, and to about 0.03 electron. A positive imbalance makes Vzz more positive, but uneven p orbitals, which aren't counted, often outweigh it.", "The isomer shift is against Ir metal, from the density at the nucleus by a straight line that is fitted to the measured shifts of 7 sites. So few sites make the known error itself unsure, and five of them are complex ions, which we calculated in salts of our own choice."]}, "run_times": {"this_property": ["r²SCAN single point with electric field gradients (5 atoms, 4,500 k-points): 90 s on 4 vCPUs (Intel Xeon).", "r²SCAN single point with electric field gradients on a coarser k-mesh as a check (5 atoms, 2,025 k-points): 49 s on 4 vCPUs (Intel Xeon).", "r²SCAN single point (5 atoms, 972 k-points): 16 s on 4 vCPUs (AMD EPYC).", "Together these used 10 vCPU-minutes."]}}